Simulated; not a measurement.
{"formula": "CaGeTe2", "space_group": "Pm", "property": "Raman spectrum", "method": {"name": "harmonic modes at Γ, from force constants by displacements in r²SCAN+rVV10, and Born charges and Raman tensors by perturbation theory in r²SCAN, with Placzek's formula for a powder's areas at 532 nm and 300 K, off resonance", "program": "The DFT code, with our own scripts for the modes, their symmetries and their areas", "known_error": "In our tests on 40 insulators, half of 110 measured Raman lines were met within 1.4%, and nine in ten within 7%; the line of largest area was the one that is measured strongest in 8 of 10 crystals (whose spectra we took from memory), and no efficiency was set against a measured one."}, "notes": ["Strongest means of largest area. Widths aren't calculated, and a narrow line may stand taller.", "Only a few kinds of bond are examined in naming a mode's motion, so it may also stretch others.", "Stability away from Γ wasn't calculated.", "The values leave out spin–orbit coupling.", "The remaining notes are on the crystal's structure and ground state.", "Without spin–orbit coupling, a narrow gap in r²SCAN+rVV10 of a compound of Sb, Te, Hg or Tl can be too wide as well as too narrow."], "caution": "Some of these results are doubtful; see the notes after them.", "structure": {"cell": {"a": 4.486, "b": 4.326, "c": 6.294, "beta": 92.11}, "sites": [["Ca", "1a", 0, 0, 0], ["Ge", "1b", 0.4257, 0.5, 0.5452], ["Te", "1a", 0.0147, 0, 0.5034], ["Te", "1b", 0.4964, 0.5, 0.988]], "relaxed_in": "r²SCAN+rVV10", "starting_structure": "a calculated one from the Alexandria database"}, "values": {"lines_allowed_by_symmetry": 9, "strongest_line_cm-1": 84, "strongest_line_percent_of_area": 59, "strongest_line_efficiency_1e-9_per_cm_per_sr": 210000, "total_efficiency_1e-9_per_cm_per_sr": 350000, "lines": [{"frequency_cm-1": 49, "symmetry": "A′", "area_percent_of_strongest": null, "kinetic_energy_and_motion": "Te 74%"}, {"frequency_cm-1": 50, "symmetry": "A″", "area_percent_of_strongest": null, "kinetic_energy_and_motion": "Te 71%, Ge 15%"}, {"frequency_cm-1": 74, "symmetry": "A′", "area_percent_of_strongest": 3, "kinetic_energy_and_motion": "Te 73%, Ca 17%"}, {"frequency_cm-1": 84, "symmetry": "A″", "area_percent_of_strongest": 100, "kinetic_energy_and_motion": "Ge 65%, Te 35%; stretches Ge–Te"}, {"frequency_cm-1": 135, "symmetry": "A′", "area_percent_of_strongest": 35, "kinetic_energy_and_motion": "Ge 70%, Te 29%; stretches Ge–Te"}, {"frequency_cm-1": 144, "symmetry": "A′", "area_percent_of_strongest": 29, "kinetic_energy_and_motion": "Ge 67%, Te 32%; stretches Ge–Te"}, {"frequency_cm-1": 185, "symmetry": "A′", "area_percent_of_strongest": "<1", "kinetic_energy_and_motion": "Ca 72%, Te 28%"}, {"frequency_cm-1": 187, "symmetry": "A″", "area_percent_of_strongest": "<1", "kinetic_energy_and_motion": "Ca 75%, Te 25%"}, {"frequency_cm-1": 192, "symmetry": "A′", "area_percent_of_strongest": "<1", "kinetic_energy_and_motion": "Ca 74%, Te 26%"}], "optical_modes_by_where_symmetry_allows_them": {"Raman and infrared": "6A′ + 3A″"}, "mean_electronic_permittivity": 12.64}, "ground_state": {"method": "r²SCAN+rVV10", "program": "dft", "energy_above_hull_meV_per_atom": 47, "magnetic_order": "none"}, "notes_on_the_results": {"notes": ["Its lines under 50 cm⁻¹ aren't counted among the strongest, in the shares or in the efficiencies. They lie close to the laser's own line, and their areas go nearly as the inverse square of an unsure frequency. As calculated, and in percent of the strongest line above 50 cm⁻¹, those areas are under 1 at 49 and 1 at 50 cm⁻¹.", "In the vibration at 84 cm⁻¹, with the largest move of an atom taken as 0.1 Å, the first-order changes of length include −0.12 to +0.12 Å for Ge–Te (2.79 to 2.85 Å long, and changing most at 2.85).", "For the three strongest lines above 50 cm⁻¹, the sites with at least 15% of the kinetic energy are: Ge (65%) and Te1 (35%) in the A″ line at 84 cm⁻¹; Ge (70%) in the A′ line at 135 cm⁻¹; Ge (67%) and Te1 (18%) in the A′ line at 144 cm⁻¹. An element's sites are numbered in the structure's order.", "With a least direct gap of only 1.17 eV in r²SCAN+rVV10, the Raman strengths are rough, and in our test a gap of 1.2 eV gave ZnO the wrong strongest line. They grow fast as a gap narrows, so any error in the gap shows in them, and a laser of 2.33 eV that is near the real gap, or above it, gives other strengths, by resonance.", "Polar modes are given at their transverse frequencies, with only the Raman area that is scattered within about 15 cm⁻¹ of those. Their longitudinal and oblique waves scatter at other frequencies, up to 208 cm⁻¹, and are left out of the lines, the total and the shares."]}, "run_times": {"this_property": ["r²SCAN+rVV10 finite-difference Γ-point phonons with their ground state (4 atoms, 200 k-points): 23 s on 16 vCPUs (AMD EPYC).", "r²SCAN DFPT permittivity and Born charges with their ground state (4 atoms, 200 k-points, 1,144-point k-mesh for the density and further k-points of its own for the field's response): 8.7 min on 4 vCPUs (Intel Xeon Platinum 8375C).", "r²SCAN DFPT Raman tensors and χ⁽²⁾ with their ground state (4 atoms, 120 k-points, 1,890-point k-mesh for the density and further k-points of its own for the field's response): 21 min on 16 vCPUs (Intel Xeon).", "Together these used 6.3 vCPU-hours."]}}